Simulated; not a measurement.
{"formula": "V2AlN", "space_group": "P6_3/mmc", "property": "electric field gradients and quadrupole couplings", "method": {"name": "r²SCAN", "program": "dft", "known_error": "In our tests on 74 crystals, none a known magnet or with a U, 83 quadrupole couplings lay typically 10% from the measured ones, but small ones can be far off, and in four salts with nearly degenerate d orbitals Fe's Mössbauer splittings were mostly 1.6 to 3 times too large."}, "notes": ["The gradients are for atoms at rest. Vzz is the tensor's principal value of largest size. A coupling is the size of eQVzz/h, for the isotope's tabulated quadrupole moment Q (Stone, IAEA, INDC(NDS)-0833, 2021).", "The gradients are those of the magnetic state, whose order, uneven filling of the orbitals or slight distortion can give a site a gradient or an asymmetry that the structure's symmetry forbids. Where it makes a site's atoms differ, the largest is given. An NQR line leaves out the hyperfine field of that order, which would split it."], "caution": "Some of these results are doubtful; see the notes after them.", "values": {"sites": {"V": {"Vzz_1e21_V_per_m2": -0.56, "asymmetry": 0.59, "isotope": "51V", "quadrupole_coupling_size_MHz": 0.709, "highest_NQR_line_MHz": 0.146}, "Al": {"Vzz_1e21_V_per_m2": -3.65, "asymmetry": 0.08, "Vzz_axis": "along c", "isotope": "27Al", "quadrupole_coupling_size_MHz": 12.9, "highest_NQR_line_MHz": 3.88}, "N": {"Vzz_1e21_V_per_m2": 0.35, "asymmetry": 0.44, "isotope": "14N", "quadrupole_coupling_size_MHz": 0.175, "highest_NQR_line_MHz": 0.15}}}, "structure": {"cell": {"a": 2.85, "c": 13.263}, "sites": [["V", "4f", "1/3", "2/3", 0.5863], ["Al", "2c", "1/3", "2/3", 0.25], ["N", "2a", 0, 0, 0]], "relaxed_in": "r²SCAN", "starting_structure": "a calculated one, made by putting other elements into a structure from the Materials Project or the Crystallography Open Database and relaxing it with the learned potential PET-OMat"}, "ground_state": {"method": "r²SCAN", "program": "dft", "energy_above_hull_meV_per_atom": 40, "magnetic_order": "antiferromagnetic"}, "notes_on_the_results": {"notes": ["By Löwdin's projections, Al's p orbital along the axis of Vzz holds 1.03 electrons, and the two across it 0.70 each on average. These counts move charge from anions to cations, so they compare only between sites with like neighbours, and to about 0.03 electron. In our tests such counts followed large changes of a gradient, but not always those of about 10%.", "At V and N, a coarser mesh of k-points may change the gradient by up to a quarter, or by 0.04 × 10²¹ V/m² where it is small.", "The remaining notes are on the crystal's structure and ground state.", "DFT often gives a metal weak moments that the real one lacks, so this one's may not be real.", "In its magnetic order, a distortion strains the crystal by up to 0.4%, which is averaged out in the structure that is given."]}, "run_times": {"this_property": ["r²SCAN single point with electric field gradients, 3 runs (16 atoms, spin-polarised): from 20 s (480 k-points) to 41 s (1,020 k-points) on 16 vCPUs (AMD EPYC), summing to 89 s.", "r²SCAN single point, 2 runs (16 atoms, 600 k-points, spin-polarised): 34 to 55 s each on 16 vCPUs (AMD EPYC).", "Together these used 47 vCPU-minutes."]}}